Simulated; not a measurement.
{"series": "Mo on Ga in α-Ga₂O₃", "what_changes": "the dopant's concentration, and with it the shape of its ordered array", "about": "These values are gathered from the members' own records, and the series may have further members that aren't given here. A pair of members is compared in the methods that have both. The methods disagree on it if two put it in opposite orders, each by more than any stated margin, and it's otherwise too close to tell if one is within that margin. Signs are counted likewise. A percentage is null where the mean size is within the margin. Agreement between methods doesn't show that they're right.", "quantities": [{"quantity": "free electrons for each dopant, with holes negative", "methods_and_checks": ["Plane-wave PAW calculations in VASP 6.6.1 (our patched build) of ordered supercells with the undoped lattice, on r²SCAN's structures (with rVV10 in a layered host), with no spin–orbit coupling. Our own script unfolds their bands onto the host's."], "members": [{"member": "1.56% of the Ga sites (6.5×10²⁰ cm⁻³)", "note": "In r²SCAN, TASK and LAK it has a moment. In r²SCAN, TASK and LAK other states lie between the host's edges, so the cell's own gap is narrower.", "r²SCAN": 0.0, "TASK": 0.0, "LAK": 0.0}, {"member": "3.12% of the Ga sites (1.3×10²¹ cm⁻³)", "note": "In HSE06, r²SCAN, TASK and LAK it has a moment. In HSE06, r²SCAN, TASK and LAK other states lie between the host's edges, so the cell's own gap is narrower.", "HSE06": 0.0, "r²SCAN": 0.0, "TASK": 0.0, "LAK": 0.0}, {"member": "6.25% of the Ga sites (2.6×10²¹ cm⁻³)", "note": "In HSE06, r²SCAN, TASK and LAK it has a moment. In HSE06, r²SCAN, TASK and LAK other states lie between the host's edges, so the cell's own gap is narrower.", "HSE06": 0.0, "r²SCAN": 0.0, "TASK": 0.0, "LAK": 0.0}], "agreement": {"margin": 0.15, "all methods": {"on_each_member's_sign": {"agree": 0, "disagree": 0, "too_close_to_tell": 3}, "on_each_pair's_order": {"agree": 0, "disagree": 0, "too_close_to_tell": 3}}, "TASK against r²SCAN": {"on_each_member's_sign": {"agree": 0, "disagree": 0, "too_close_to_tell": 3}, "on_each_pair's_order": {"agree": 0, "disagree": 0, "too_close_to_tell": 3}, "mean_difference": 0.0, "mean_absolute_difference_as_percent_of_the_mean_size": null, "mean_absolute_difference_in_changes_between_members_as_percent_of_their_mean_size": null}, "LAK against r²SCAN": {"on_each_member's_sign": {"agree": 0, "disagree": 0, "too_close_to_tell": 3}, "on_each_pair's_order": {"agree": 0, "disagree": 0, "too_close_to_tell": 3}, "mean_difference": 0.0, "mean_absolute_difference_as_percent_of_the_mean_size": null, "mean_absolute_difference_in_changes_between_members_as_percent_of_their_mean_size": null}, "HSE06 against r²SCAN": {"on_each_member's_sign": {"agree": 0, "disagree": 0, "too_close_to_tell": 2}, "on_each_pair's_order": {"agree": 0, "disagree": 0, "too_close_to_tell": 1}, "mean_difference": 0.0, "mean_absolute_difference_as_percent_of_the_mean_size": null, "mean_absolute_difference_in_changes_between_members_as_percent_of_their_mean_size": null}}}, {"quantity": "the gap between the cell's own filled and empty bands, at the undoped lattice, in eV", "methods_and_checks": ["Plane-wave PAW calculations in VASP 6.6.1 (our patched build) of ordered supercells with the undoped lattice, on r²SCAN's structures (with rVV10 in a layered host), with no spin–orbit coupling. Our own script unfolds their bands onto the host's. It's over the k-points that were run, and counts the dopant's own bands. It's negative where they overlap, and isn't given where the carriers are clearly free or a band is partly filled. "], "members": [{"member": "1.56% of the Ga sites (6.5×10²⁰ cm⁻³)", "note": "In r²SCAN, TASK and LAK it has a moment. In r²SCAN, TASK and LAK other states lie between the host's edges, so the cell's own gap is narrower.", "r²SCAN": 0.738, "TASK": 1.617, "LAK": 1.144}, {"member": "3.12% of the Ga sites (1.3×10²¹ cm⁻³)", "note": "In HSE06, r²SCAN, TASK and LAK it has a moment. In HSE06, r²SCAN, TASK and LAK other states lie between the host's edges, so the cell's own gap is narrower.", "HSE06": 1.894, "r²SCAN": 0.753, "TASK": 1.629, "LAK": 1.159}, {"member": "6.25% of the Ga sites (2.6×10²¹ cm⁻³)", "note": "In HSE06, r²SCAN, TASK and LAK it has a moment. In HSE06, r²SCAN, TASK and LAK other states lie between the host's edges, so the cell's own gap is narrower.", "HSE06": 1.971, "r²SCAN": 0.827, "TASK": 1.698, "LAK": 1.238}], "agreement": {"margin": 0.01, "all methods": {"on_each_member's_sign": {"agree": 3, "disagree": 0}, "on_each_pair's_order": {"agree": 3, "disagree": 0}}, "TASK against r²SCAN": {"on_each_member's_sign": {"agree": 3, "disagree": 0}, "on_each_pair's_order": {"agree": 3, "disagree": 0}, "mean_difference": 0.875, "mean_absolute_difference_as_percent_of_the_mean_size": 113.3, "mean_absolute_difference_in_changes_between_members_as_percent_of_their_mean_size": 9.0}, "LAK against r²SCAN": {"on_each_member's_sign": {"agree": 3, "disagree": 0}, "on_each_pair's_order": {"agree": 3, "disagree": 0}, "mean_difference": 0.408, "mean_absolute_difference_as_percent_of_the_mean_size": 52.8, "mean_absolute_difference_in_changes_between_members_as_percent_of_their_mean_size": 5.6}, "HSE06 against r²SCAN": {"on_each_member's_sign": {"agree": 2, "disagree": 0}, "on_each_pair's_order": {"agree": 1, "disagree": 0}, "mean_difference": 1.14, "mean_absolute_difference_as_percent_of_the_mean_size": 144.6, "mean_absolute_difference_in_changes_between_members_as_percent_of_their_mean_size": 4.1}}}, {"quantity": "the change in the gap between the host's band edges, at the undoped lattice, in eV", "methods_and_checks": ["Plane-wave PAW calculations in VASP 6.6.1 (our patched build) of ordered supercells with the undoped lattice, on r²SCAN's structures (with rVV10 in a layered host), with no spin–orbit coupling. Our own script unfolds their bands onto the host's. None of these functionals has the carriers' dynamical screening, which narrows a real doped crystal's gap, and only the hybrid has part of their exchange. The gap's narrowing by carriers missed our check: for Si in β-Ga₂O₃ and Zn in GaAs, HSE06 gave only about 12% of that inferred from measurements, and the meta-GGAs about 5%. For 11 isovalent dopants in tetrahedral hosts and In₂O₃, HSE06's change of gap, with the lattice free, always had the measured sign, and a median error of 0.02 eV, or 18% (15 to 34% in the meta-GGAs). It missed our check on the differences between one host's dopants. The array's shape matters. For 147 dopants in two shapes of cell, scaled to one concentration, r²SCAN's change of gap differed by a median of 0.012 eV (28% of it), and for one in ten by over 0.04 eV, or more than its own size. The edges are the host's own, at 0.45 of the way from Γ to X and at Γ, and each is the mean of any states that the dopant splits, at one k-point of the cell. Its own states, a split-off one or another valley may lie further into the gap."], "members": [{"member": "1.56% of the Ga sites (6.5×10²⁰ cm⁻³)", "note": "In r²SCAN, TASK and LAK it has a moment. In r²SCAN, TASK and LAK other states lie between the host's edges, so the cell's own gap is narrower.", "r²SCAN": 0.066, "TASK": 0.065, "LAK": 0.067}, {"member": "3.12% of the Ga sites (1.3×10²¹ cm⁻³)", "note": "In HSE06, r²SCAN, TASK and LAK it has a moment. In HSE06, r²SCAN, TASK and LAK other states lie between the host's edges, so the cell's own gap is narrower.", "HSE06": 0.136, "r²SCAN": 0.133, "TASK": 0.13, "LAK": 0.136}, {"member": "6.25% of the Ga sites (2.6×10²¹ cm⁻³)", "note": "In HSE06, r²SCAN, TASK and LAK it has a moment. In HSE06, r²SCAN, TASK and LAK other states lie between the host's edges, so the cell's own gap is narrower.", "HSE06": 0.292, "r²SCAN": 0.287, "TASK": 0.28, "LAK": 0.292}], "agreement": {"margin": 0.01, "all methods": {"on_each_member's_sign": {"agree": 3, "disagree": 0}, "on_each_pair's_order": {"agree": 3, "disagree": 0}}, "TASK against r²SCAN": {"on_each_member's_sign": {"agree": 3, "disagree": 0}, "on_each_pair's_order": {"agree": 3, "disagree": 0}, "mean_difference": -0.00367, "mean_absolute_difference_as_percent_of_the_mean_size": 2.3, "mean_absolute_difference_in_changes_between_members_as_percent_of_their_mean_size": 2.7}, "LAK against r²SCAN": {"on_each_member's_sign": {"agree": 3, "disagree": 0}, "on_each_pair's_order": {"agree": 3, "disagree": 0}, "mean_difference": 0.003, "mean_absolute_difference_as_percent_of_the_mean_size": 1.9, "mean_absolute_difference_in_changes_between_members_as_percent_of_their_mean_size": 1.8}, "HSE06 against r²SCAN": {"on_each_member's_sign": {"agree": 2, "disagree": 0}, "on_each_pair's_order": {"agree": 1, "disagree": 0}, "mean_difference": 0.004, "mean_absolute_difference_as_percent_of_the_mean_size": 1.9, "mean_absolute_difference_in_changes_between_members_as_percent_of_their_mean_size": 1.3}}}, {"quantity": "the change in the gap once the lattice is free, in eV", "methods_and_checks": ["Plane-wave PAW calculations in VASP 6.6.1 (our patched build) of ordered supercells with the undoped lattice, on r²SCAN's structures (with rVV10 in a layered host), with no spin–orbit coupling. Our own script unfolds their bands onto the host's. None of these functionals has the carriers' dynamical screening, which narrows a real doped crystal's gap, and only the hybrid has part of their exchange. The gap's narrowing by carriers missed our check: for Si in β-Ga₂O₃ and Zn in GaAs, HSE06 gave only about 12% of that inferred from measurements, and the meta-GGAs about 5%. For 11 isovalent dopants in tetrahedral hosts and In₂O₃, HSE06's change of gap, with the lattice free, always had the measured sign, and a median error of 0.02 eV, or 18% (15 to 34% in the meta-GGAs). It missed our check on the differences between one host's dopants. The array's shape matters. For 147 dopants in two shapes of cell, scaled to one concentration, r²SCAN's change of gap differed by a median of 0.012 eV (28% of it), and for one in ten by over 0.04 eV, or more than its own size. The edges are the host's own, at 0.45 of the way from Γ to X and at Γ, and each is the mean of any states that the dopant splits, at one k-point of the cell. Its own states, a split-off one or another valley may lie further into the gap. To that is added the undoped host's change of gap, in r²SCAN, under the strain that would free the doped cell."], "members": [{"member": "1.56% of the Ga sites (6.5×10²⁰ cm⁻³)", "note": "In r²SCAN, TASK and LAK it has a moment. In r²SCAN, TASK and LAK other states lie between the host's edges, so the cell's own gap is narrower.", "r²SCAN": 0.02, "TASK": 0.02, "LAK": 0.021}, {"member": "3.12% of the Ga sites (1.3×10²¹ cm⁻³)", "note": "In HSE06, r²SCAN, TASK and LAK it has a moment. In HSE06, r²SCAN, TASK and LAK other states lie between the host's edges, so the cell's own gap is narrower.", "HSE06": 0.043, "r²SCAN": 0.041, "TASK": 0.037, "LAK": 0.043}, {"member": "6.25% of the Ga sites (2.6×10²¹ cm⁻³)", "note": "In HSE06, r²SCAN, TASK and LAK it has a moment. In HSE06, r²SCAN, TASK and LAK other states lie between the host's edges, so the cell's own gap is narrower.", "HSE06": 0.104, "r²SCAN": 0.099, "TASK": 0.092, "LAK": 0.104}], "agreement": {"margin": 0.01, "all methods": {"on_each_member's_sign": {"agree": 3, "disagree": 0}, "on_each_pair's_order": {"agree": 3, "disagree": 0}}, "TASK against r²SCAN": {"on_each_member's_sign": {"agree": 3, "disagree": 0}, "on_each_pair's_order": {"agree": 3, "disagree": 0}, "mean_difference": -0.00367, "mean_absolute_difference_as_percent_of_the_mean_size": 6.9, "mean_absolute_difference_in_changes_between_members_as_percent_of_their_mean_size": 8.9}, "LAK against r²SCAN": {"on_each_member's_sign": {"agree": 3, "disagree": 0}, "on_each_pair's_order": {"agree": 3, "disagree": 0}, "mean_difference": 0.00267, "mean_absolute_difference_as_percent_of_the_mean_size": 5.0, "mean_absolute_difference_in_changes_between_members_as_percent_of_their_mean_size": 5.1}, "HSE06 against r²SCAN": {"on_each_member's_sign": {"agree": 2, "disagree": 0}, "on_each_pair's_order": {"agree": 1, "disagree": 0}, "mean_difference": 0.0035, "mean_absolute_difference_as_percent_of_the_mean_size": 5.0, "mean_absolute_difference_in_changes_between_members_as_percent_of_their_mean_size": 5.2}}}, {"quantity": "the lattice's mean linear strain over the dopants' density, in Å³", "methods_and_checks": ["r²SCAN in VASP 6.6.1 (our patched build): the stress of an ordered supercell, relaxed at the undoped lattice, over the host's stiffness. Against measured lattices, for 17 dopants in Si, Ge, diamond, GaAs, GaSb and two oxides, the median error in the strain over the dopants' density was 0.25 Å³, or 9%, with every sign right, which passed our check. In those oxides, Nb's in SrTiO₃ was 1% too large, and Sn's in In₂O₃ 37% too small. It has no layered host."], "members": [{"member": "1.56% of the Ga sites (6.5×10²⁰ cm⁻³)", "note": "In r²SCAN, TASK and LAK it has a moment. In r²SCAN, TASK and LAK other states lie between the host's edges, so the cell's own gap is narrower.", "r²SCAN": 2.09}, {"member": "3.12% of the Ga sites (1.3×10²¹ cm⁻³)", "note": "In HSE06, r²SCAN, TASK and LAK it has a moment. In HSE06, r²SCAN, TASK and LAK other states lie between the host's edges, so the cell's own gap is narrower.", "r²SCAN": 2.11}, {"member": "6.25% of the Ga sites (2.6×10²¹ cm⁻³)", "note": "In HSE06, r²SCAN, TASK and LAK it has a moment. In HSE06, r²SCAN, TASK and LAK other states lie between the host's edges, so the cell's own gap is narrower.", "r²SCAN": 2.15}]}]}